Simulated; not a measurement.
{"formula": "RuC4O4F6", "space_group": "P-1", "property": "phonon spectrum", "method": {"name": "harmonic phonons by finite displacements in r²SCAN+rVV10", "program": "The DFT code for the forces and phonopy 4.13 for the interpolation, with our own scripts for the force constants and sums", "known_error": "In our tests of r²SCAN on magnetic insulators, mostly with a U, the highest optical frequency at Γ, without any longitudinal shift, was typically 1% from the measured one and at worst 35% (17 crystals), and the entropy, which lacks the spins' part, up to 22% too low (4)."}, "notes": ["The force constants are from frozen waves at 8 distinct wavevectors, on a superlattice that is at least 10 Å across.", "The LO–TO splitting is from Born charges and ε∞ found by perturbation theory with PBEsol+U, on the crystal as relaxed in PBEsol+U, with a U of 3.5 eV on Ru, so the longitudinal modes and the highest frequency are less sure than the rest.", "The optical frequencies at Γ are without the shift of the longitudinal modes.", "The sums over the modes are given whether or not the crystal survives to each temperature, and leave out anharmonicity, thermal expansion and the spins' part.", "An instability between the calculated wavevectors could be missed, as could a weak one to a uniform strain.", "The Debye temperature is that of a Debye spectrum with the same mean frequency, and can lie far from the usual one, which rests on the sound waves.", "The dispersion's lines are in the reciprocal axes of the conventional cell, and run from Γ up to the wave that doubles the primitive cell. A point with * is interpolated, which is least sure for the lowest branches, and can make a real mode imaginary. At ζ = 0 the longitudinal modes have their shift for that direction.", "Wavevectors q are in the reciprocal axes of the conventional cell.", "The remaining notes are on the crystal's structure and ground state.", "Without a U, the gap in r²SCAN+rVV10 of a compound with moments on an open d shell can be several times too narrow.", "r²SCAN+rVV10 can choose the wrong magnetic order, or give one to a crystal that really has none."], "caution": "Some of these results are doubtful; see the notes after them.", "structure": {"cell": {"a": 5.248, "b": 8.659, "c": 8.179, "alpha": 86.96, "beta": 80.61, "gamma": 85.16}, "sites": [["Ru", "2i", 0.1741, 0.4637, 0.0618], ["C", "2i", 0.0431, 0.2309, 0.8628], ["C", "2i", 0.0551, 0.0721, 0.7843], ["C", "2i", 0.299, 0.6242, 0.7425], ["C", "2i", 0.4776, 0.7018, 0.599], ["O", "2i", 0.0624, 0.6303, 0.7385], ["O", "2i", 0.1377, 0.674, 0.1704], ["O", "2i", 0.2119, 0.2527, 0.9498], ["O", "2i", 0.4101, 0.562, 0.8593], ["F", "2i", 0.1813, 0.9731, 0.2125], ["F", "2i", 0.1711, 0.0815, 0.626], ["F", "2i", 0.1913, 0.9631, 0.864], ["F", "2i", 0.348, 0.7602, 0.4811], ["F", "2i", 0.3319, 0.4007, 0.4682], ["F", "2i", 0.4118, 0.1855, 0.3403]], "relaxed_in": "r²SCAN+rVV10", "starting_structure": "a measured one from the Crystallography Open Database"}, "values": {"has_imaginary_modes": null, "highest_frequency_cm-1": 1669, "optical_frequencies_at_gamma_cm-1": [36, 55, 56, 61, 64, 72, 81, 84, 90, 98, 106, 107, 114, 133, 148, 162, 163, 165, 176, 183, 198, 200, 201, 205, 206, 239, 251, 256, 278, 284, 290, 312, 342, 347, 356, 358, 368, 372, 386, 505, 508, 511, 514, 516, 516, 519, 523, 524, 528, 536, 537, 633, 634, 637, 640, 732, 736, 740, 746, 756, 758, 767, 770, 863, 871, 875, 888, 1115, 1127, 1145, 1156, 1166, 1175, 1179, 1180, 1199, 1205, 1226, 1234, 1440, 1441, 1454, 1457, 1585, 1604, 1616, 1639], "highest_longitudinal_frequency_at_gamma_cm-1": 1669, "frequencies_at_zone_boundary_cm-1": {"q = (1/2, 1/2, 0)": [10, 40, 45, 47, 53, 53, 68, 68, 73, 87, 90, 95, 102, 102, 107, 124, 134, 139, 149, 164, 176, 179, 187, 189, 192, 201, 203, 207, 238, 248, 258, 276, 281, 290, 318, 340, 344, 357, 358, 362, 371, 382, 506, 510, 511, 514, 515, 519, 521, 522, 524, 528, 535, 536, 633, 634, 639, 640, 733, 736, 740, 746, 757, 758, 768, 769, 863, 874, 875, 888, 1118, 1127, 1135, 1151, 1171, 1181, 1185, 1196, 1197, 1226, 1233, 1234, 1439, 1443, 1454, 1455, 1597, 1610, 1618, 1654], "q = (0, 0, 1/2)": [20, 28, 31, 34, 51, 55, 66, 68, 70, 71, 84, 88, 92, 102, 106, 117, 130, 144, 160, 166, 170, 183, 184, 193, 199, 200, 206, 208, 242, 249, 258, 275, 283, 290, 315, 343, 346, 355, 358, 366, 373, 389, 503, 508, 512, 514, 516, 517, 519, 524, 525, 528, 536, 538, 632, 634, 637, 640, 732, 738, 740, 747, 757, 758, 768, 770, 863, 872, 875, 889, 1118, 1136, 1146, 1162, 1169, 1171, 1182, 1185, 1203, 1206, 1232, 1254, 1440, 1442, 1454, 1457, 1585, 1603, 1615, 1643], "q = (0, 1/2, 1/2)": [20, 32, 33, 48, 49, 51, 59, 65, 69, 73, 85, 91, 98, 101, 102, 116, 128, 144, 160, 164, 173, 184, 188, 192, 197, 198, 204, 206, 243, 253, 258, 276, 283, 290, 317, 340, 345, 354, 358, 366, 371, 391, 503, 509, 511, 514, 516, 518, 520, 522, 524, 529, 536, 540, 632, 634, 637, 640, 733, 736, 743, 746, 757, 759, 768, 769, 863, 871, 877, 889, 1119, 1138, 1145, 1150, 1167, 1178, 1182, 1187, 1198, 1223, 1223, 1248, 1440, 1442, 1454, 1457, 1584, 1604, 1616, 1643], "q = (1/2, 1/2, 1/2)": [22, 40, 46, 49, 51, 55, 60, 72, 75, 77, 92, 97, 100, 105, 114, 126, 128, 142, 152, 165, 166, 179, 182, 191, 194, 201, 204, 205, 240, 247, 257, 280, 282, 290, 315, 339, 345, 358, 359, 363, 368, 381, 508, 510, 510, 514, 515, 518, 520, 522, 525, 528, 535, 536, 633, 635, 639, 640, 732, 737, 741, 745, 756, 758, 769, 769, 862, 874, 875, 887, 1117, 1130, 1138, 1148, 1173, 1178, 1188, 1193, 1206, 1208, 1228, 1243, 1439, 1442, 1454, 1455, 1597, 1607, 1618, 1657], "q = (1/2, 0, 1/2)": [23, 34, 44, 50, 54, 58, 70, 71, 74, 83, 90, 95, 99, 112, 113, 121, 131, 137, 150, 163, 165, 172, 180, 191, 201, 201, 205, 205, 240, 245, 260, 281, 283, 291, 311, 340, 347, 358, 360, 364, 370, 378, 507, 509, 511, 515, 516, 517, 520, 523, 525, 527, 535, 536, 634, 634, 638, 641, 732, 736, 740, 745, 756, 759, 768, 770, 862, 874, 875, 887, 1118, 1131, 1136, 1148, 1173, 1180, 1185, 1195, 1205, 1208, 1222, 1247, 1439, 1442, 1454, 1455, 1595, 1608, 1618, 1659], "q = (0, 1/2, 0)": [23, 28, 35, 40, 51, 55, 61, 64, 69, 75, 78, 94, 97, 98, 106, 121, 125, 148, 163, 166, 169, 180, 183, 195, 198, 198, 203, 206, 242, 253, 258, 279, 285, 290, 314, 339, 346, 356, 358, 368, 369, 389, 505, 509, 510, 515, 516, 517, 519, 522, 525, 528, 536, 540, 633, 634, 636, 640, 733, 740, 742, 746, 757, 759, 768, 769, 863, 871, 878, 888, 1121, 1129, 1151, 1155, 1166, 1176, 1180, 1192, 1204, 1215, 1236, 1238, 1440, 1441, 1455, 1457, 1585, 1604, 1616, 1640], "q = (1/2, 0, 0)": [26, 45, 48, 50, 53, 66, 68, 73, 76, 77, 88, 89, 93, 105, 115, 120, 134, 136, 150, 165, 168, 179, 179, 191, 196, 201, 205, 207, 238, 246, 262, 279, 281, 291, 314, 340, 346, 357, 360, 360, 373, 379, 506, 508, 511, 514, 516, 517, 521, 524, 525, 526, 535, 536, 633, 634, 639, 641, 732, 736, 741, 746, 757, 758, 767, 770, 862, 874, 875, 888, 1119, 1127, 1137, 1153, 1174, 1175, 1189, 1189, 1201, 1218, 1231, 1242, 1439, 1443, 1454, 1455, 1595, 1612, 1618, 1656]}, "dispersion_cm-1": {"(ζ, 0, 0)": {"ζ = 0": [0, 0, 0, 36, 55, 56, 61, 64, 72, 81, 84, 90, 99, 106, 107, 114, 133, 148, 162, 163, 165, 176, 183, 198, 200, 201, 205, 206, 242, 252, 257, 278, 284, 290, 312, 342, 348, 356, 358, 368, 372, 391, 505, 508, 512, 515, 515, 518, 522, 523, 526, 528, 536, 537, 633, 634, 637, 640, 732, 740, 740, 746, 757, 758, 768, 770, 863, 873, 875, 888, 1116, 1130, 1145, 1156, 1166, 1178, 1180, 1191, 1205, 1208, 1232, 1234, 1440, 1443, 1454, 1457, 1585, 1603, 1617, 1665], "ζ = 1/4*": [24, 32, 35, 50, 52, 57, 61, 69, 73, 82, 88, 90, 99, 103, 107, 116, 133, 143, 156, 162, 171, 175, 181, 193, 196, 204, 204, 208, 243, 247, 259, 279, 285, 288, 313, 341, 346, 357, 358, 363, 373, 386, 505, 508, 513, 515, 517, 518, 519, 524, 526, 526, 536, 536, 633, 634, 638, 640, 732, 738, 740, 746, 757, 758, 768, 770, 862, 873, 875, 888, 1117, 1128, 1141, 1154, 1169, 1175, 1188, 1189, 1203, 1217, 1226, 1239, 1440, 1443, 1454, 1456, 1590, 1607, 1619, 1660], "ζ = 1/2": [26, 45, 48, 50, 53, 66, 68, 73, 76, 77, 88, 89, 93, 105, 115, 120, 134, 136, 150, 165, 168, 179, 179, 191, 196, 201, 205, 207, 238, 246, 262, 279, 281, 291, 314, 340, 346, 357, 360, 360, 373, 379, 506, 508, 511, 514, 516, 517, 521, 524, 525, 526, 535, 536, 633, 634, 639, 641, 732, 736, 741, 746, 757, 758, 767, 770, 862, 874, 875, 888, 1119, 1127, 1137, 1153, 1174, 1175, 1189, 1189, 1201, 1218, 1231, 1242, 1439, 1443, 1454, 1455, 1595, 1612, 1618, 1656]}, "(0, ζ, 0)": {"ζ = 0": [0, 0, 0, 36, 55, 56, 61, 64, 72, 81, 84, 90, 98, 106, 107, 114, 133, 148, 162, 163, 166, 177, 183, 198, 200, 201, 205, 206, 239, 251, 258, 278, 284, 290, 312, 342, 347, 356, 358, 368, 372, 386, 505, 508, 511, 515, 515, 517, 519, 523, 525, 528, 536, 540, 633, 634, 637, 640, 736, 740, 741, 746, 757, 758, 767, 770, 865, 871, 875, 888, 1123, 1133, 1145, 1156, 1166, 1176, 1180, 1192, 1205, 1214, 1234, 1242, 1440, 1441, 1455, 1457, 1585, 1603, 1616, 1640], "ζ = 1/4*": [15, 16, 29, 37, 52, 57, 61, 65, 70, 72, 85, 91, 98, 103, 106, 116, 131, 148, 163, 164, 168, 179, 183, 196, 199, 200, 203, 206, 241, 252, 258, 278, 284, 290, 313, 341, 347, 357, 358, 367, 371, 388, 505, 508, 511, 515, 516, 517, 519, 523, 524, 528, 536, 540, 633, 634, 637, 640, 734, 740, 742, 746, 757, 758, 768, 770, 864, 871, 877, 888, 1122, 1131, 1148, 1156, 1166, 1176, 1180, 1192, 1205, 1214, 1234, 1240, 1440, 1441, 1455, 1457, 1585, 1604, 1616, 1640], "ζ = 1/2": [23, 28, 35, 40, 51, 55, 61, 64, 69, 75, 78, 94, 97, 98, 106, 121, 125, 148, 163, 166, 169, 180, 183, 195, 198, 198, 203, 206, 242, 253, 258, 279, 285, 290, 314, 339, 346, 356, 358, 368, 369, 389, 505, 509, 510, 515, 516, 517, 519, 522, 525, 528, 536, 540, 633, 634, 636, 640, 733, 740, 742, 746, 757, 759, 768, 769, 863, 871, 878, 888, 1121, 1129, 1151, 1155, 1166, 1176, 1180, 1192, 1204, 1215, 1236, 1238, 1440, 1441, 1455, 1457, 1585, 1604, 1616, 1640]}, "(0, 0, ζ)": {"ζ = 0": [0, 0, 0, 36, 55, 56, 62, 64, 72, 81, 84, 90, 99, 106, 107, 114, 133, 148, 162, 163, 165, 177, 183, 198, 200, 201, 205, 206, 239, 251, 256, 278, 284, 290, 312, 342, 348, 356, 358, 368, 372, 387, 505, 508, 511, 515, 515, 517, 519, 523, 526, 528, 536, 539, 633, 634, 637, 640, 732, 740, 741, 746, 757, 758, 768, 770, 863, 873, 875, 888, 1115, 1145, 1150, 1156, 1166, 1176, 1179, 1180, 1204, 1205, 1234, 1253, 1440, 1442, 1455, 1457, 1585, 1603, 1616, 1641], "ζ = 1/4*": [12, 19, 21, 39, 53, 56, 61, 66, 70, 77, 84, 88, 98, 103, 106, 117, 131, 146, 160, 164, 171, 178, 184, 195, 200, 201, 206, 207, 241, 250, 257, 277, 283, 290, 314, 342, 347, 355, 358, 367, 373, 388, 504, 508, 512, 514, 516, 517, 519, 524, 525, 528, 536, 538, 632, 634, 637, 640, 732, 739, 740, 747, 757, 758, 768, 770, 863, 872, 875, 888, 1116, 1141, 1146, 1159, 1168, 1173, 1179, 1184, 1203, 1206, 1233, 1253, 1440, 1442, 1455, 1457, 1585, 1603, 1616, 1642], "ζ = 1/2": [20, 28, 31, 34, 51, 55, 66, 68, 70, 71, 84, 88, 92, 102, 106, 117, 130, 144, 160, 166, 170, 183, 184, 193, 199, 200, 206, 208, 242, 249, 258, 275, 283, 290, 315, 343, 346, 355, 358, 366, 373, 389, 503, 508, 512, 514, 516, 517, 519, 524, 525, 528, 536, 538, 632, 634, 637, 640, 732, 738, 740, 747, 757, 758, 768, 770, 863, 872, 875, 889, 1118, 1136, 1146, 1162, 1169, 1171, 1182, 1185, 1203, 1206, 1232, 1254, 1440, 1442, 1454, 1457, 1585, 1603, 1615, 1643]}}, "density_of_states": {"bin_width_cm-1": 100, "percent_of_modes": [14, 14, 10, 9, 0, 13, 4, 9, 4, 0, 0, 9, 4, 0, 4, 1, 3]}, "mean_frequency_cm-1": 582, "mean_frequency_by_element_cm-1": {"Ru": 237, "C": 993, "O": 551, "F": 386}, "debye_temperature_of_the_mean_frequency_K": 1117, "widest_gap_cm-1": 226, "branch_groups": [{"branches": 28, "range_cm-1": [0, 208], "kinetic_energy_percent": {"F": 57, "O": 24, "C": 11}}, {"branches": 3, "range_cm-1": [238, 262], "kinetic_energy_percent": {"F": 50, "Ru": 34}}, {"branches": 3, "range_cm-1": [275, 291], "kinetic_energy_percent": {"O": 48, "Ru": 27, "F": 23}}, {"branches": 1, "range_cm-1": [311, 318], "kinetic_energy_percent": {"O": 49, "F": 45}}, {"branches": 7, "range_cm-1": [339, 392], "kinetic_energy_percent": {"F": 40, "O": 36, "Ru": 19}}, {"branches": 12, "range_cm-1": [503, 541], "kinetic_energy_percent": {"F": 53, "O": 35}}, {"branches": 4, "range_cm-1": [632, 641], "kinetic_energy_percent": {"O": 48, "F": 41}}, {"branches": 4, "range_cm-1": [732, 747], "kinetic_energy_percent": {"F": 62, "O": 21, "C": 17}}, {"branches": 2, "range_cm-1": [756, 759], "kinetic_energy_percent": {"C": 71, "F": 17, "O": 11}}, {"branches": 2, "range_cm-1": [767, 771], "kinetic_energy_percent": {"C": 73, "F": 15, "O": 11}}, {"branches": 3, "range_cm-1": [862, 878], "kinetic_energy_percent": {"O": 52, "F": 27, "C": 21}}, {"branches": 1, "range_cm-1": [887, 889], "kinetic_energy_percent": {"O": 57, "C": 21, "F": 21}}, {"branches": 12, "range_cm-1": [1115, 1260], "kinetic_energy_percent": {"C": 73, "F": 20}}, {"branches": 2, "range_cm-1": [1438, 1445], "kinetic_energy_percent": {"C": 72, "O": 26}}, {"branches": 2, "range_cm-1": [1454, 1457], "kinetic_energy_percent": {"C": 71, "O": 28}}, {"branches": 1, "range_cm-1": [1584, 1597], "kinetic_energy_percent": {"C": 71, "O": 28}}, {"branches": 2, "range_cm-1": [1603, 1619], "kinetic_energy_percent": {"C": 70, "O": 30}}, {"branches": 1, "range_cm-1": [1639, 1669], "kinetic_energy_percent": {"C": 70, "O": 30}}], "zero_point_energy_meV_per_atom": 108.3, "vibrational_free_energy_meV_per_atom": {"50 K": 108, "100 K": 105, "200 K": 95, "298 K": 80, "600 K": 3, "1000 K": -148}, "vibrational_entropy_J_per_K_mol_atoms": {"50 K": 2.7, "100 K": 6.3, "200 K": 12.7, "298 K": 18.0, "600 K": 30.4, "1000 K": 41.5}, "isochoric_heat_capacity_J_per_K_mol_atoms": {"50 K": 3.8, "100 K": 7.1, "200 K": 11.6, "298 K": 14.8, "600 K": 20.3, "1000 K": 22.9}, "isochoric_specific_heat_at_298_K_J_per_g_K": 0.68, "mean_on_site_force_constant_N_per_m": {"Ru": 449, "C": 849, "O": 452, "F": 285}, "rms_displacement_along_one_axis_at_298_K_Å": null, "rms_displacement_along_one_axis_at_0_K_Å": null, "rms_displacement_by_axis_at_298_K_Å": null}, "ground_state": {"method": "r²SCAN+rVV10", "program": "dft", "energy_above_hull_meV_per_atom": 134, "magnetic_order": "ferromagnetic", "kind_of_order_is_decided_in_this_method": false}, "notes_on_the_results": {"notes": ["The mode of 10 cm⁻¹ at q = (1/2, 1/2, 0) is within the calculation's noise of zero, and so might be imaginary.", "The zone's boundary is listed only where a wave doubles the cell. The softest mode there has 66% of its kinetic energy on F, 16% on C and 12% on O. F moves furthest.", "A mode at Γ or on the zone's boundary is too soft, beside the calculation's noise, to be sure of its frequency or that it's real, so the displacements are unsettled and may be far off, and the sums at 50 to 200 K are less sure than the rest.", "The forces are those of its calculated ferromagnetic order at 0 K.", "The remaining notes are on the crystal's structure and ground state.", "The crystal's relaxation moved far from the starting structure.", "Its volume ends 9% smaller and its cell's c ends 10% shorter than in the measured structure from which it began. The calculation leaves out thermal and zero-point expansion.", "The magnetic order is undecided, since the lowest states are too close to rank with confidence.", "The ground state leaves out spin–orbit coupling, which is strong on Ru, and can change or remove the moments, and with them the order and any gap."]}, "run_times": {"this_property": ["r²SCAN+rVV10 single point, 415 runs (spin-polarised): from 52 s (30 atoms, 192 k-points) to 4.2 min (60 atoms, 96 k-points) on 16 vCPUs, summing to 15 h.", "PBEsol+U single point, 4 runs (30 atoms, spin-polarised): from 9 s to 20 s (both of those: 32 k-points) on 16 vCPUs (AMD EPYC), summing to 64 s.", "PBEsol+U search for the lowest filling of the orbitals, 2 runs (30 atoms, 8 k-points, spin-polarised, light settings): 5.0 to 7.0 min each on 4 vCPUs (AMD EPYC).", "PBEsol+U relaxation, 4 runs (30 atoms, spin-polarised): from 21 s (24 k-points, 2 steps) to 2.1 min (32 k-points, 16 steps) on 16 vCPUs (AMD EPYC), summing to 3.8 min.", "PBEsol+U single point with band energies, 2 runs (30 atoms, 84 k-points, spin-polarised): 78 s (bands at 52 k-points) and 99 s (bands at 111 k-points) on 16 vCPUs (AMD EPYC).", "PBEsol+U DFPT permittivity and Born charges with their ground state (30 atoms, 36 k-points, 96-point k-mesh for the field's response in a reduced basis, spin-polarised): 8.3 min on 16 vCPUs (AMD EPYC).", "phonopy, phonon spectrum and thermal properties from given force constants (30 atoms): 48 s on 4 vCPUs (Intel Xeon).", "phonopy, phonon density of states from given force constants (30 atoms): 16 s on 4 vCPUs (Intel Xeon).", "phonopy, phonon dispersion from given force constants (30 atoms): 3 s on 4 vCPUs (Intel Xeon).", "Together these used 249 vCPU-hours."]}}